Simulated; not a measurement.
{"formula": "Ti12CuAl3", "space_group": "P4/mmm", "property": "orbital make-up of the electronic states", "method": {"name": "r²SCAN, with Löwdin's projections of the states", "program": "our DFT code", "known_error": "In our tests on 61 crystals, our DFT code and VASP agreed within 0.05 eV on a centre and 1 point on a share nine times in ten, but another choice of orbitals often changes a share by 10 to 60% of itself, and typically moves a centre by 0.1 eV, or by 0.3 for an early metal's d and 0.7 for a metal's p."}, "notes": ["Our DFT code projects the states on free atoms' orbitals, made orthogonal by Löwdin's method, and our own script averages over energy, so counts and shares are approximate.", "A shell's centre is the mean energy of the middle 80% of its filled states, over all its element's atoms, and its marks are the means around their 10% and 90% points. Its count includes its share of the bonds, so a formally empty shell has one too.", "Energies are from the Fermi level, and states are counted down to −12 eV, or −17 for Ti 3d and Al 3p. A shell may have gaps between its marks, so its centre is a mean and needn't be a level. Weight in a distant band can pull a mark far out, and the centre too.", "Densities of states are of both spins, and are converged to about 5%, except beside narrow peaks and in dips. Those at the Fermi level are averaged over about 0.1 eV, so beside a steep edge they take in its tail.", "The rest of the states lies in shells that aren't named, such as most elements' outer s, or in no orbital, as between the atoms. Most metals' empty p shells aren't projected on, so their neighbours' counts and shares take in part of that weight.", "The remaining notes are on the crystal's structure and ground state.", "r²SCAN can give a metal moments that are too large, or that the real one lacks, and can choose the wrong order."], "caution": "The crystal's structure or ground state is in some doubt; see the notes after the results.", "values": {"filled_shells": {"Ti 3d": {"electrons_per_atom": 3.0, "centre_eV": -1.25, "lower_mark_eV": -3.2, "upper_mark_eV": -0.3}, "Cu 3d": {"electrons_per_atom": 9.6, "centre_eV": -3.18, "lower_mark_eV": -3.5, "upper_mark_eV": -2.3}, "Al 3p": {"electrons_per_atom": 2.7, "centre_eV": -2.46, "lower_mark_eV": -4.4, "upper_mark_eV": -1.1}}, "states_at_the_fermi_level_per_eV_per_atom": 0.88, "mean_states_per_eV_per_atom_in_ranges_from_the_fermi_level": {"−1.5 to 0 eV": 1.1, "−0.3 to 0 eV": 1.03, "0 to 0.3 eV": 0.85, "0 to 1.5 eV": 0.98}, "shares_at_the_fermi_level_percent": {"Ti 3d": 85, "Al 3p": 3, "Cu 3d": 1, "the rest": 11}, "states_at_the_fermi_level_per_eV_per_atom_of_its_element": {"Ti 3d": 1.0, "Cu 3d": 0.13, "Al 3p": 0.12}}, "structure": {"cell": {"a": 4.026, "c": 16.133}, "sites": [["Ti", "1a", 0, 0, 0], ["Ti", "1b", 0, 0, 0.5], ["Ti", "2g", 0, 0, 0.2455], ["Ti", "4i", 0, 0.5, 0.122], ["Ti", "4i", 0, 0.5, 0.3741], ["Cu", "1c", 0.5, 0.5, 0], ["Al", "1d", 0.5, 0.5, 0.5], ["Al", "2h", 0.5, 0.5, 0.2461]], "relaxed_in": "r²SCAN", "starting_structure": "a calculated one from the Alexandria database"}, "ground_state": {"method": "r²SCAN", "program": "our DFT code", "energy_above_hull_meV_per_atom": 44, "magnetic_order": "antiferromagnetic"}, "notes_on_the_results": {"notes": ["Within 1.5 eV of the Fermi level the density of states, per eV and atom and averaged over about 0.1 eV, is highest (1.58) at +0.70 eV. It stays above half of that from −1.18 to +1.08 eV. Within 1.5 eV of the Fermi level it is lowest (0.42) at +1.35 eV.", "The remaining notes are on the crystal's structure and ground state.", "In its magnetic order, a distortion strains the crystal by up to 0.3%, which is averaged out in the structure that is given."]}, "run_times": {"this_property": ["Our DFT code, r²SCAN single point with density of states (32 atoms, 135 k-points, 512-point k-mesh for the density of states, spin-polarised): 11 min on 16 vCPUs (Intel Xeon)."]}}